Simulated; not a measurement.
{"material": "amorphous Si₀.₈Sc₀.₂O₁.₆₃N₀.₁₈ on monolayer WSe₂", "family": "amorphous insulators on monolayer channels", "design": {"channel": "WSe2", "host": "Si", "guest": "Sc", "share": 0.2, "nitrogen": 0.1}, "what": "one periodic stack of amorphous Si₀.₈Sc₀.₂O₁.₆₃N₀.₁₈ and monolayer WSe₂, with two interfaces", "formula": "Sc10W12H8N10O84Se24Si40", "method": "A stack is periodic, with one perfect trigonal prismatic sheet of 12 formula units between the two faces of a film of the insulator. The film was melted and quenched alone by the learned potential PET-MAD, with every mass set to 25 u, and four hydrogens on each face, which extra anions balance (two H₂O in an oxide). Restraints kept it within 21 Å, the anions apart, and each hydrogen on an anion near its face. That potential, with D3's dispersion, laid the sheet on the film and set the stack's height. Then r²SCAN+rVV10 relaxed its atoms for up to about eight steps at Γ, and r²SCAN at one other k-point lined up the sheet and the film's middle by the potentials at their atoms. The insulator's edges are medians over 6 cells of the glass alone, which PET-MAD quenched and r²SCAN relaxed. They are from PBE0 with 1/ε∞ of exact exchange, in one snapshot of PET-MAD's zero-point and 300 K vibrations. The sheet is cut from the 2H crystal, as r²SCAN+rVV10 relaxes that. Its edges are the free sheet's in HSE06, each moved as spin–orbit coupling moves r²SCAN's. The code is our DFT code, but for the crystal, the spin–orbit shifts and the glass's ε∞, which are VASP's.", "check_against_measurements": {"summary": "This method failed its check, against 20 barriers for holes by photoemission on MoS₂ and WS₂ of one or more layers. A change of insulator was 1.31 eV off (root mean square), where 0.5 was allowed and predicting no change gives 1.28. The values were 1.0 eV off, and the worst, one each of TiO₂ and ZnO, 2.5 eV. Three changes of channel on silica were 0.95 eV off, against 0.57. Six conduction edges by internal photoemission were from 0.4 eV too low to 1.4 eV too high. These figures are from before hydrogen was tethered to the anions in the melt. The channel's gap, which the barrier for electrons subtracts, is unchecked, as are the density, the permittivity and the bonds.", "properties": {}}, "caveats": ["The barriers rest on the dipoles of the film's faces, which the potential and the assumed amount of hydrogen set, and the standard errors leave that out. The potential feels no long-range field, and nothing keeps a film unpolarised. So a stack's barriers are for the film's middle, between faces whose own can differ by 2 eV. An insulator that is grown on a sheet may meet it quite differently, and its screening of the sheet's gap isn't included.", "A stack has a gap if r²SCAN gives it over 0.3 eV at its one k-point. The others are averaged in, and the mean is unsound if they are the majority.", "By our own rule, a cell is partly crystallised if its cations' strongest Bragg peak is over half a perfect crystal's. Glassy ones have 0.15 to 0.4 of it, and some lie between.", "The hybrid's gaps of these glasses can miss those of real films by about 2 eV either way. Silica's is 9.9 eV against a measured 8.9 (Afanas'ev and Stesmans, 2000).", "The quick quench leaves defects in some films, such as molecules of water, or silicon with under four anions."], "against_photoemission": "This very pair wasn't compared. In the check's SiO₂ on multilayer WSe₂, the insulator's conduction edge over the channel's valence edge is 0.41 eV below one group's measured value. Nitrogen moves the valence edge, and this design may miss by another amount.", "this_stack": {"electron_barrier_ev": 2.514, "hole_barrier_ev": 3.138, "r2scan_gap_at_one_k_point_ev": 1.981}, "mean_of_all_stacks": {"electron_barrier_ev": 1.997, "hole_barrier_ev": 3.656, "percent_with_a_gap": 100.0}, "partly_crystallised": false, "strongest_bragg_peak_of_the_cations": 0.221, "closest_pair_across_without_hydrogen": {"atoms": "Se–O", "angstrom": 3.03}, "hydrogens_on_no_anion": 0, "quench_ps": 13.8, "structure_from_learned_potential": {"lattice_angstrom": [[11.424, 0.0, 0.0], [-5.712, 9.894, 0.0], [0.0, 0.0, 26.493]], "sites_fractional": [["W", 0.191, 0.6885, 0.065], ["Se", 0.8565, 0.3551, 0.0032], ["Se", 0.8588, 0.3562, 0.1293], ["W", 0.3566, 0.021, 0.0656], ["Se", 0.0235, 0.6878, 0.0025], ["Se", 0.0256, 0.6896, 0.128], ["W", 0.1903, 0.1883, 0.0656], ["Se", 0.858, 0.8563, 0.0022], ["Se", 0.8575, 0.8554, 0.1282], ["W", 0.3565, 0.5209, 0.0646], ["Se", 0.0244, 0.1889, 0.0029], ["Se", 0.0241, 0.1888, 0.1284], ["W", 0.5237, 0.8568, 0.0651], ["Se", 0.1899, 0.5213, 0.0022], ["Se", 0.1923, 0.5225, 0.1277], ["W", 0.5243, 0.3556, 0.066], ["Se", 0.1908, 0.0216, 0.0028], ["Se", 0.1888, 0.0206, 0.1276], ["W", 0.6932, 0.6893, 0.065], ["Se", 0.3578, 0.3538, 0.0028], ["Se", 0.3566, 0.3557, 0.1282], ["W", 0.8578, 0.0223, 0.0657], ["Se", 0.525, 0.6892, 0.0024], ["Se", 0.5254, 0.6895, 0.1259], ["W", 0.6912, 0.19, 0.0668], ["Se", 0.3572, 0.8559, 0.0022], ["Se", 0.357, 0.8545, 0.1281], ["W", 0.8581, 0.5222, 0.0661], ["Se", 0.5249, 0.1889, 0.0039], ["Se", 0.5225, 0.188, 0.1289], ["W", 0.0233, 0.8546, 0.0651], ["Se", 0.6919, 0.5214, 0.0036], ["Se", 0.6909, 0.5229, 0.1285], ["W", 0.024, 0.3556, 0.0657], ["Se", 0.6915, 0.0254, 0.0038], ["Se", 0.6904, 0.0212, 0.1287], ["N", 0.7242, 0.0719, 0.4378], ["O", 0.1004, 0.881, 0.5906], ["Si", 0.4799, 0.4057, 0.4494], ["O", 0.9558, 0.6658, 0.3356], ["O", 0.5841, 0.2089, 0.7235], ["O", 0.9469, 0.4408, 0.5889], ["Sc", 0.3388, 0.6633, 0.752], ["N", 0.2781, 0.7846, 0.3434], ["O", 0.6414, 0.2397, 0.8814], ["O", 0.2011, 0.8647, 0.6738], ["N", 0.0946, 0.5038, 0.349], ["Sc", 0.2073, 0.4427, 0.4696], ["O", 0.5485, 0.4172, 0.9016], ["Si", 0.9559, 0.3829, 0.3862], ["O", 0.794, 0.3727, 0.6681], ["Si", 0.7186, 0.6993, 0.7237], ["Sc", 0.9777, 0.9145, 0.7749], ["O", 0.6348, 0.1203, 0.6357], ["Si", 0.0882, 0.1253, 0.515], ["O", 0.7247, 0.7106, 0.6633], ["O", 0.9468, 0.6112, 0.5153], ["O", 0.8092, 0.7099, 0.2681], ["O", 0.8438, 0.8399, 0.3522], ["O", 0.3804, 0.5796, 0.5259], ["N", 0.7155, 0.9358, 0.6305], ["Si", 0.7738, 0.7721, 0.4055], ["O", 0.1498, 0.546, 0.2534], ["O", 0.3678, 0.1186, 0.8977], ["N", 0.4984, 0.0068, 0.8445], ["N", 0.2105, 0.8187, 0.5066], ["O", 0.1541, 0.5697, 0.505], ["Si", 0.673, 0.3848, 0.3714], ["O", 0.9234, 0.5761, 0.2477], ["O", 0.068, 0.6666, 0.4266], ["O", 0.9769, 0.6405, 0.6457], ["O", 0.8228, 0.651, 0.7456], ["Si", 0.4271, 0.9148, 0.3203], ["Si", 0.1909, 0.9416, 0.5279], ["O", 0.4399, 0.3375, 0.7303], ["O", 0.4709, 0.8819, 0.5886], ["O", 0.3346, 0.5853, 0.3217], ["Si", 0.5042, 0.5578, 0.5452], ["O", 0.8705, 0.9755, 0.2746], ["Si", 0.1168, 0.7246, 0.8055], ["Si", 0.6423, 0.2462, 0.6667], ["O", 0.62, 0.2282, 0.3855], ["N", 0.7016, 0.4453, 0.3139], ["Sc", 0.6974, 0.1036, 0.8637], ["Si", 0.864, 0.0466, 0.4394], ["O", 0.69, 0.0594, 0.5426], ["O", 0.3081, 0.6355, 0.4225], ["O", 0.4411, 0.4491, 0.8177], ["O", 0.6189, 0.7522, 0.2966], ["O", 0.84, 0.2423, 0.3587], ["O", 0.5685, 0.5455, 0.491], ["O", 0.6874, 0.9329, 0.8917], ["O", 0.5072, 0.0695, 0.4805], ["O", 0.0397, 0.4719, 0.6899], ["Si", 0.0026, 0.9521, 0.6041], ["Si", 0.7834, 0.8246, 0.2953], ["O", 0.6926, 0.4872, 0.8197], ["Si", 0.619, 0.9945, 0.6012], ["O", 0.5689, 0.2557, 0.5474], ["O", 0.0222, 0.3634, 0.4352], ["O", 0.8921, 0.8779, 0.8429], ["Si", 0.2543, 0.913, 0.731], ["Si", 0.8574, 0.4703, 0.5449], ["O", 0.1209, 0.3051, 0.2967], ["Si", 0.9215, 0.1532, 0.7659], ["O", 0.5991, 0.6947, 0.5767], ["O", 0.5642, 0.6039, 0.7406], ["O", 0.3088, 0.4817, 0.7405], ["O", 0.1654, 0.8701, 0.252], ["O", 0.4533, 0.8312, 0.2744], ["N", 0.4126, 0.252, 0.4692], ["O", 0.841, 0.6803, 0.4215], ["O", 0.078, 0.0936, 0.5751], ["Si", 0.1251, 0.765, 0.6282], ["Si", 0.6032, 0.0055, 0.4866], ["N", 0.1179, 0.8475, 0.7703], ["O", 0.1069, 0.9989, 0.4951], ["Si", 0.1651, 0.459, 0.2978], ["Si", 0.4537, 0.1657, 0.5063], ["O", 0.7974, 0.0808, 0.8067], ["Si", 0.6864, 0.1314, 0.3829], ["O", 0.3898, 0.0257, 0.2989], ["Si", 0.7192, 0.7922, 0.6137], ["Si", 0.3996, 0.8645, 0.814], ["Si", 0.4522, 0.2084, 0.7474], ["O", 0.6371, 0.6649, 0.8606], ["O", 0.5556, 0.3061, 0.6406], ["O", 0.7421, 0.4869, 0.5752], ["O", 0.5169, 0.8424, 0.4866], ["N", 0.3589, 0.8568, 0.7507], ["O", 0.3188, 0.0758, 0.728], ["O", 0.1293, 0.5949, 0.775], ["Si", 0.9325, 0.6278, 0.3965], ["Si", 0.8325, 0.5567, 0.7904], ["O", 0.5989, 0.4404, 0.407], ["Si", 0.0939, 0.6651, 0.4884], ["Si", 0.0055, 0.4513, 0.7501], ["O", 0.3121, 0.142, 0.2326], ["Si", 0.9409, 0.482, 0.6477], ["O", 0.8523, 0.4568, 0.3963], ["O", 0.997, 0.3182, 0.7733], ["O", 0.4827, 0.4315, 0.5792], ["O", 0.4638, 0.212, 0.8079], ["Si", 0.4645, 0.6954, 0.2813], ["O", 0.969, 0.9966, 0.6587], ["Sc", 0.4888, 0.6688, 0.4504], ["O", 0.8197, 0.3409, 0.5109], ["Si", 0.8224, 0.586, 0.2922], ["O", 0.8667, 0.4493, 0.7646], ["O", 0.9618, 0.6435, 0.8286], ["Si", 0.4304, 0.4588, 0.7567], ["O", 0.5718, 0.9981, 0.3512], ["O", 0.2046, 0.7042, 0.6013], ["O", 0.6151, 0.6971, 0.3985], ["O", 0.374, 0.4557, 0.4319], ["Si", 0.8686, 0.0675, 0.6537], ["O", 0.8594, 0.1219, 0.7087], ["O", 0.9646, 0.1039, 0.3926], ["Sc", 0.0215, 0.1063, 0.3214], ["O", 0.247, 0.7769, 0.8429], ["Si", 0.5838, 0.3709, 0.585], ["Sc", 0.3322, 0.7429, 0.5439], ["O", 0.028, 0.1018, 0.7718], ["O", 0.859, 0.8378, 0.5823], ["O", 0.9144, 0.1846, 0.6119], ["Si", 0.2542, 0.6402, 0.3684], ["O", 0.7728, 0.8419, 0.7529], ["O", 0.4188, 0.5907, 0.2349], ["O", 0.1616, 0.0529, 0.3141], ["Si", 0.2591, 0.0314, 0.2779], ["O", 0.4683, 0.7648, 0.8102], ["Si", 0.5792, 0.5076, 0.8507], ["O", 0.1767, 0.2835, 0.5083], ["O", 0.8136, 0.8871, 0.448], ["Sc", 0.8888, 0.2344, 0.5437], ["O", 0.9375, 0.1049, 0.4959], ["Sc", 0.689, 0.8334, 0.8266], ["Sc", 0.1181, 0.6818, 0.2888], ["O", 0.3295, 0.0682, 0.5455], ["Si", 0.4887, 0.146, 0.8581], ["H", 0.098, 0.863, 0.2282], ["H", 0.9038, 0.4878, 0.2365], ["H", 0.3971, 0.1632, 0.2174], ["H", 0.4735, 0.6178, 0.2046], ["H", 0.6248, 0.873, 0.9167], ["H", 0.3549, 0.1955, 0.9007], ["H", 0.8904, 0.816, 0.8679], ["H", 0.5996, 0.3693, 0.9022]]}, "structure_after_r2scan": {"lattice_angstrom": [[11.424, 0.0, 0.0], [-5.712, 9.894, 0.0], [0.0, 0.0, 26.493]], "sites_fractional": [["W", 0.19, 0.7619, 0.0634], ["Se", 0.855, 0.4289, 0.0009], ["Se", 0.856, 0.4282, 0.1269], ["W", 0.3541, 0.0938, 0.0637], ["Se", 0.0217, 0.7609, 0.0007], ["Se", 0.0234, 0.7632, 0.1265], ["W", 0.1886, 0.2615, 0.063], ["Se", 0.8557, 0.9283, 0.0], ["Se", 0.856, 0.929, 0.1268], ["W", 0.3545, 0.5943, 0.0634], ["Se", 0.022, 0.2623, 0.0003], ["Se", 0.0224, 0.2616, 0.1264], ["W", 0.5218, 0.9294, 0.0633], ["Se", 0.1887, 0.5951, 0.0001], ["Se", 0.1897, 0.5955, 0.1267], ["W", 0.5221, 0.4289, 0.0637], ["Se", 0.1889, 0.0948, 1.0], ["Se", 0.1869, 0.0949, 0.126], ["W", 0.6902, 0.7625, 0.0636], ["Se", 0.3563, 0.4284, 0.0001], ["Se", 0.3541, 0.4275, 0.1262], ["W", 0.8556, 0.0947, 0.0633], ["Se", 0.5221, 0.7614, 0.0009], ["Se", 0.5222, 0.7627, 0.126], ["W", 0.689, 0.2618, 0.0641], ["Se", 0.3551, 0.9287, 1.0], ["Se", 0.3557, 0.9285, 0.1268], ["W", 0.8551, 0.595, 0.0642], ["Se", 0.5216, 0.2609, 0.0017], ["Se", 0.5213, 0.2613, 0.1268], ["W", 0.0217, 0.9289, 0.0632], ["Se", 0.6895, 0.5954, 0.0009], ["Se", 0.6882, 0.5955, 0.1272], ["W", 0.0227, 0.4292, 0.0636], ["Se", 0.6893, 0.0967, 0.0004], ["Se", 0.6889, 0.0944, 0.1266], ["N", 0.7224, 0.0519, 0.4384], ["O", 0.0984, 0.8622, 0.5905], ["Si", 0.48, 0.387, 0.4504], ["O", 0.9565, 0.646, 0.3351], ["O", 0.5859, 0.1946, 0.7246], ["O", 0.9492, 0.427, 0.5898], ["Sc", 0.3525, 0.653, 0.7521], ["N", 0.2754, 0.7647, 0.3434], ["O", 0.6371, 0.2243, 0.8834], ["O", 0.2076, 0.8522, 0.6724], ["N", 0.0944, 0.4831, 0.3485], ["Sc", 0.2069, 0.4251, 0.4695], ["O", 0.5598, 0.412, 0.9037], ["Si", 0.9554, 0.3627, 0.3858], ["O", 0.795, 0.3565, 0.6683], ["Si", 0.7166, 0.6845, 0.7253], ["Sc", 0.9798, 0.8968, 0.7756], ["O", 0.635, 0.1042, 0.6362], ["Si", 0.0866, 0.1067, 0.5154], ["O", 0.7219, 0.6938, 0.6647], ["O", 0.9456, 0.5913, 0.5147], ["O", 0.8044, 0.6902, 0.269], ["O", 0.8435, 0.8208, 0.353], ["O", 0.3798, 0.5607, 0.5261], ["N", 0.7132, 0.9177, 0.6312], ["Si", 0.7734, 0.7516, 0.4061], ["O", 0.1533, 0.5261, 0.2527], ["O", 0.3603, 0.0949, 0.897], ["N", 0.5024, 0.9941, 0.8445], ["N", 0.2092, 0.8009, 0.506], ["O", 0.1551, 0.553, 0.5046], ["Si", 0.6725, 0.3656, 0.3721], ["O", 0.9233, 0.5587, 0.2484], ["O", 0.068, 0.6457, 0.4261], ["O", 0.9785, 0.6257, 0.6476], ["O", 0.8215, 0.636, 0.7465], ["Si", 0.4244, 0.8951, 0.321], ["Si", 0.1898, 0.9234, 0.5281], ["O", 0.4415, 0.3235, 0.7316], ["O", 0.4688, 0.8646, 0.5896], ["O", 0.3353, 0.5676, 0.321], ["Si", 0.5035, 0.5396, 0.5457], ["O", 0.8701, 0.9582, 0.2759], ["Si", 0.12, 0.708, 0.8046], ["Si", 0.643, 0.23, 0.6676], ["O", 0.62, 0.2089, 0.3859], ["N", 0.7007, 0.4276, 0.3147], ["Sc", 0.7005, 0.0943, 0.866], ["Si", 0.8615, 0.0257, 0.44], ["O", 0.6888, 0.0408, 0.5431], ["O", 0.3075, 0.6152, 0.4219], ["O", 0.4452, 0.4339, 0.8197], ["O", 0.6184, 0.7377, 0.2987], ["O", 0.8388, 0.2216, 0.3588], ["O", 0.5686, 0.5276, 0.4917], ["O", 0.6874, 0.9237, 0.8942], ["O", 0.506, 0.0515, 0.4812], ["O", 0.0423, 0.4552, 0.69], ["Si", 0.0002, 0.9331, 0.6044], ["Si", 0.7826, 0.8071, 0.2963], ["O", 0.6959, 0.4709, 0.82], ["Si", 0.6178, 0.9776, 0.6017], ["O", 0.5676, 0.2365, 0.5485], ["O", 0.0211, 0.3446, 0.4354], ["O", 0.8983, 0.8671, 0.8442], ["Si", 0.2578, 0.8977, 0.7302], ["Si", 0.8577, 0.4521, 0.5455], ["O", 0.1247, 0.2859, 0.2976], ["Si", 0.9208, 0.1354, 0.7665], ["O", 0.597, 0.6766, 0.5774], ["O", 0.5604, 0.5901, 0.7416], ["O", 0.3058, 0.4637, 0.7444], ["O", 0.1684, 0.8505, 0.2519], ["O", 0.4503, 0.813, 0.2742], ["N", 0.4097, 0.2339, 0.4712], ["O", 0.8425, 0.6611, 0.4214], ["O", 0.0758, 0.0741, 0.5753], ["Si", 0.1259, 0.7489, 0.6285], ["Si", 0.6016, 0.9871, 0.4874], ["N", 0.1193, 0.8285, 0.7683], ["O", 0.1072, 0.9821, 0.4951], ["Si", 0.1665, 0.4393, 0.2979], ["Si", 0.4523, 0.1473, 0.5073], ["O", 0.7996, 0.0643, 0.8087], ["Si", 0.6853, 0.1113, 0.3832], ["O", 0.39, 0.0086, 0.3008], ["Si", 0.7172, 0.7743, 0.6146], ["Si", 0.4029, 0.8516, 0.8144], ["Si", 0.4536, 0.1935, 0.7485], ["O", 0.6441, 0.6541, 0.8593], ["O", 0.556, 0.2898, 0.6414], ["O", 0.7415, 0.4688, 0.5753], ["O", 0.5137, 0.8236, 0.4875], ["N", 0.3624, 0.8423, 0.7509], ["O", 0.3212, 0.0607, 0.7284], ["O", 0.1345, 0.5791, 0.7753], ["Si", 0.9329, 0.6081, 0.3959], ["Si", 0.8358, 0.5424, 0.7906], ["O", 0.5997, 0.4207, 0.4086], ["Si", 0.0932, 0.6467, 0.4881], ["Si", 0.0102, 0.4362, 0.7505], ["O", 0.3133, 0.1167, 0.2311], ["Si", 0.9423, 0.4666, 0.6487], ["O", 0.852, 0.4371, 0.396], ["O", 0.997, 0.3008, 0.7736], ["O", 0.4819, 0.4133, 0.5796], ["O", 0.4628, 0.1968, 0.809], ["Si", 0.4655, 0.68, 0.2811], ["O", 0.9666, 0.9773, 0.6591], ["Sc", 0.4882, 0.6502, 0.4506], ["O", 0.8204, 0.3212, 0.5123], ["Si", 0.8216, 0.5683, 0.2926], ["O", 0.8719, 0.437, 0.7641], ["O", 0.9654, 0.6296, 0.8284], ["Si", 0.4296, 0.4424, 0.7591], ["O", 0.5705, 0.9776, 0.3517], ["O", 0.2019, 0.6855, 0.6007], ["O", 0.6145, 0.675, 0.3992], ["O", 0.3741, 0.4371, 0.4328], ["Si", 0.8666, 0.0491, 0.6547], ["O", 0.8562, 0.1029, 0.7097], ["O", 0.9629, 0.0838, 0.3934], ["Sc", 0.0224, 0.0866, 0.3221], ["O", 0.2498, 0.7642, 0.8425], ["Si", 0.5835, 0.3531, 0.5857], ["Sc", 0.3321, 0.7251, 0.544], ["O", 0.027, 0.0832, 0.7715], ["O", 0.8564, 0.8185, 0.5829], ["O", 0.9131, 0.166, 0.6128], ["Si", 0.2521, 0.6211, 0.3683], ["O", 0.7731, 0.8274, 0.7542], ["O", 0.4322, 0.5847, 0.2319], ["O", 0.1596, 0.0311, 0.3132], ["Si", 0.2593, 0.0106, 0.2778], ["O", 0.4736, 0.7533, 0.8109], ["Si", 0.5859, 0.496, 0.8516], ["O", 0.1702, 0.2658, 0.5097], ["O", 0.8113, 0.8661, 0.4487], ["Sc", 0.8912, 0.2152, 0.5442], ["O", 0.9345, 0.083, 0.4965], ["Sc", 0.6961, 0.8272, 0.8288], ["Sc", 0.1179, 0.6605, 0.2863], ["O", 0.3285, 0.048, 0.5466], ["Si", 0.4865, 0.1296, 0.8591], ["H", 0.1159, 0.8457, 0.2223], ["H", 0.8929, 0.4805, 0.227], ["H", 0.4088, 0.1619, 0.2245], ["H", 0.5063, 0.5772, 0.2183], ["H", 0.6227, 0.8632, 0.9187], ["H", 0.3247, 0.1553, 0.8941], ["H", 0.8944, 0.8025, 0.8684], ["H", 0.6049, 0.3578, 0.9036]]}, "definitions": "The barrier for holes is the channel's valence edge less the insulator's, and that for electrons is the insulator's conduction edge less the channel's. By our own rule, the glass's valence edge passes over one filled level for every 20 anions, which in oxides usually puts it 0.2 to 0.7 eV under the highest, and with nitrogen can put it further. Its conduction edge passes over up to as many empty levels that are spread over fewer than ten atoms.", "run_times": ["r²SCAN and HSE06 on the channel in our DFT code, 2 runs (3 to 12 atoms): 24 to 45 s each on 16 vCPUs (AMD EPYC, Intel Xeon).", "melt, quench and vibrations of the glass with PET-MAD, 6 runs (115 atoms): 2,435 to 3,350 s each on 4 vCPUs (AMD EPYC).", "r²SCAN relaxation of the glass in our DFT code, 6 runs (115 atoms): 192 to 335 s each on 16 vCPUs (AMD EPYC, Intel Xeon).", "levels of the glass in our DFT code, once with HSE06 and twice with dielectric-dependent PBE0, 6 runs (115 atoms): 290 to 438 s each on 16 vCPUs (AMD EPYC, Intel Xeon).", "melt and quench of the film with PET-MAD, 16 runs (152 atoms): 2,594 to 3,321 s each on 4 vCPUs (AMD EPYC).", "relaxation of the sheet on the film with PET-MAD and D3, 16 runs (188 atoms): 354 to 867 s each on 4 vCPUs (AMD EPYC, Intel Xeon).", "r²SCAN+rVV10 relaxation of the stack in our DFT code, 16 runs (188 atoms): 85 to 270 s each on 16 vCPUs (AMD EPYC, Intel Xeon)."]}